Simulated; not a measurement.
{"step": "H2* → 2 H*", "covered_by": "(Cp)*, 5 in the cell, or 2.7 a nm²", "abbreviations": {"Cp": "cyclopentadienyl, C5H5"}, "face": "θ-CuAl₂(001)", "about": "Part of a network of reactions for the thermal atomic layer deposition of CuAl2 on itself. The slab was cut from the crystal at rev-vdW-DF2's lattice (a = 6.044, c = 4.870 Å), and is 7.1 Å thick, with its lowest 55% of atoms held and Al outermost. In rev-vdW-DF2 it had the lowest surface energy of 29 endings of 9 low-index faces that aren't polar, each in its smallest cell, at chemical potentials midway between those of the film's equilibria with its two neighbouring solids. In rev-vdW-DF2's tests of this slab with Cl, CO and an adatom, a finer k-mesh than the energies' moved an energy of adsorption by up to 0.07 eV (5.8%), a wider cell (where the site was the same) by 0.02 eV (1.8%), and more held layers by 0.10 eV (8.0%), where the percentages are of those energies' mean size. The film is taken to be this form of the crystal, though it may grow in another, or be amorphous.", "method": "Plane-wave PAW DFT in our DFT code. rev-vdW-DF2 made the structures and vibrations, from starts that learned potentials proposed, and r²SCAN+rVV10, optB88-vdW and RPBE are single points on those structures. optB88-vdW is close kin to rev-vdW-DF2, so their agreement shows little. RPBE has no dispersion, so it binds large fragments too weakly, to the slab and to each other. A star marks what is adsorbed. Energies are electronic, with no zero-point energy unless they say so. PET-MAD ran with D3 dispersion. The slab is Al80Cu30, with its lowest 60 atoms held, in a cell of 1.83 nm² by 25 Å, with a dipole correction. Its k-mesh is 2×2 shifted for structures and 3×3 for energies, which are extrapolated from a Gaussian smearing of 0.2 eV. Each energy had a search for lower electronic states. rev-vdW-DF2's also tested for a magnet, and the other methods have spin only where it found one. In a bond or a structure the slab's atoms are marked (s) and the layer's (l), and z is from the slab's highest atom under the layer alone. Atoms count as bonded within 1.22 times the sum of their covalent radii plus 0.1 Å, and hollows of different stacking aren't told apart. Wavenumbers are with the slab held still, so by the reduced mass the stretch of a bond to one of its atoms is too low, by up to about half where that atom is much the lighter. The layer is held still too, so the stretch of a heavy atom's bond to one of its light atoms can be several times too low. The layer's copies are spectators, and whatever the equation names is added to them. Every structure has that same count, which stay whole on the slab but are arranged anew, and its energy is taken against the layer alone, as its own search arranged it, which needn't be the lowest way. What is added can squeeze the spectators into the rest of a small cell, which can cost more than on a wide face at this coverage. Only a metal atom that is added, bare or in a complex, may bond to spectators, and not if one of its ligands is their like. Any other bond to one counts as another species, and so as another step. Whether such a layer would form, or last at a process's temperature, isn't tested here. Each reactant and product is at its lowest found, in a cell of its own with the whole layer. But H2* was sought by landing the free molecule, so a lower form may lie behind a barrier. A path may pass through such a form, and the values still count from the given one.", "the_layer_alone_in_rev-vdW-DF2": {"copies_by_their_bonds": {"C to 1 Al (×3)": 4, "C to 1 Al (×2)": 1}}, "search": "The learned potential PET-MAD began 18 scans and 40 guesses with the bonds half made, tried tops in 64 further arrangements of the spectators, and refined the lowest. DFT tried 3 of its lowest paths, and a lower one may exist. Moves between sites, of the spectators too, are taken to be faster than the step.", "known_errors": ["Against 15 barriers of small molecules on Ru, Rh, Ir and NiAl, derived from measurements (three are those of functionals that match molecular beams, one of them RPBE), the mean absolute error was 0.41 eV (46% of the mean size) in rev-vdW-DF2, 0.50 (55%) in r²SCAN+rVV10, 0.35 (39%) in optB88-vdW and 0.16 (18%) in RPBE. On average rev-vdW-DF2 put the 7 from the gas 0.56 eV (77%) too low, the 5 splittings on the surface 0.29 eV (31%) too low and the 3 recombinations 0.28 eV (22%) too high. In rev-vdW-DF2, 29 differences between them of over 0.2 eV (0.87 on average) were 58% off, and 86% had the right sign. So rev-vdW-DF2 missed our pass mark (0.2 eV and 25%, with differences under 50% off and 85% right in sign). RPBE met it. Trends between faces are barely tested. No measured case had a halogen, a precursor or a large ligand, or was on Mo or a silicide.", "That check is of clean faces. Among spectators only two values were checked, water's binding among O on Ru and CO's barrier to burning among O on Rh (with 0.44 of a layer, against the measured 0.5), and the mean absolute error was 0.18 eV (20% of the mean size) in rev-vdW-DF2, 0.33 (37%) in r²SCAN+rVV10, 0.18 (21%) in optB88-vdW and 0.27 (30%) in RPBE. These are too few for a pass.", "A lower arrangement may exist. A fragment that is no step's reactant has seldom had such a start.", "Of 161 random states and tops on covered faces, a search twice as long from another seed found one lower by over 0.1 eV for 29 (18%), by 1.12 eV at most, and only a higher one for 25. It found one for 1 of the 2 that had none.", "In 14 random cases with no spin in the narrower cells, VASP's r²SCAN+rVV10 gave the saddles' heights over their two ends within 0.008 eV of this program's on average (1.0% of their mean size), and 0.04 eV at worst."], "outcome": "The top is a saddle that was converged on DFT's forces, with a negative curvature along its mode. DFT relaxations from its two sides gave the structures before and after it. Those could stop at 0.05 eV/Å, so either may be a shelf and no true minimum.", "top_above_the_reactants_eV": {"covered": {"rev-vdW-DF2": 1.06, "r²SCAN+rVV10": 0.88, "optB88-vdW": 1.1, "RPBE": 1.37, "range": "0.49 eV, 44% of their mean size (0.22 eV without RPBE)"}, "clean": {"rev-vdW-DF2": 0.63, "r²SCAN+rVV10": 0.56, "optB88-vdW": 0.68, "RPBE": 0.73}}, "top_above_the_free_molecule_eV": {"covered": {"rev-vdW-DF2": 0.98, "r²SCAN+rVV10": 0.82, "optB88-vdW": 0.99, "RPBE": 1.42, "range": "0.60 eV, 57% of their mean size (0.17 eV without RPBE)", "signs": "agree"}, "clean": {"rev-vdW-DF2": 0.58, "r²SCAN+rVV10": 0.51, "optB88-vdW": 0.61, "RPBE": 0.74}}, "top_above_the_products_eV": {"covered": {"rev-vdW-DF2": 1.04, "r²SCAN+rVV10": 1.12, "optB88-vdW": 1.06, "RPBE": 1.17, "range": "0.13 eV, 12% of their mean size (0.08 eV without RPBE)"}, "clean": {"rev-vdW-DF2": 0.76, "r²SCAN+rVV10": 0.66, "optB88-vdW": 0.9, "RPBE": 0.81}}, "reaction_energy_eV": {"covered": {"rev-vdW-DF2": 0.01, "r²SCAN+rVV10": -0.24, "optB88-vdW": 0.03, "RPBE": 0.2, "range": "0.44 eV, 367% of their mean size (0.27 eV without RPBE)", "signs": "differ, but only by RPBE's"}, "clean": {"rev-vdW-DF2": -0.13, "r²SCAN+rVV10": -0.1, "optB88-vdW": -0.22, "RPBE": -0.07}}, "rise_of_the_top_from_the_clean_face_eV": {"rev-vdW-DF2": 0.4, "r²SCAN+rVV10": 0.31, "optB88-vdW": 0.38, "RPBE": 0.68, "range": "0.37 eV, 84% of their mean size (0.09 eV without RPBE)", "signs": "agree"}, "rates": {"about": "By transition-state theory, at kT/h over the highest in free energy of the top and the two sides, with no tunnelling, diffusion or count of equivalent paths. Where two fragments meet, a constant is per site, and is to be multiplied by both coverages. The adsorbate's atoms vibrate harmonically on a rigid slab, with imaginary modes and those under 50 cm⁻¹ raised to that, which understates the entropy of what is loosely bound. They leave out the layer's own vibrations and the entropy of its arrangements.", "°C": [200, 300, 400], "forward": {"rev-vdW-DF2_zero_point_change_to_the_top_eV": -0.05, "rev-vdW-DF2_prefactor_over_the_top_at_300_°C_per_s": "9.3e+10", "log10_rate_constant_per_s": {"rev-vdW-DF2": [0.3, 2.1, 3.3], "r²SCAN+rVV10": [2.2, 3.6, 4.6], "optB88-vdW": [-0.1, 1.7, 3.0], "RPBE": [-3.0, -0.6, 1.0], "range": [5.2, 4.2, 3.6], "range_without_RPBE": [2.3, 1.9, 1.6]}}, "backward": {"rev-vdW-DF2_zero_point_change_to_the_top_eV": -0.06, "rev-vdW-DF2_prefactor_over_the_top_at_300_°C_per_s": "1.1e+13", "log10_rate_constant_per_s": {"rev-vdW-DF2": [2.5, 4.4, 5.7], "r²SCAN+rVV10": [1.7, 3.8, 5.2], "optB88-vdW": [2.3, 4.2, 5.6], "RPBE": [1.2, 3.3, 4.8], "range": [1.3, 1.1, 0.9], "range_without_RPBE": [0.8, 0.6, 0.5]}}, "from_the_gas": {"about": "Of an ideal gas that is trapped at every collision, and then either leaves or takes this step, on 15 sites a nm². It assumes a free way to where the path begins, which may be a ready hole in the layer, so the real chance may be orders of magnitude lower.", "collisions_per_site_and_s_at_10_Pa": [57000.0, 52000.0, 48000.0], "log10_chance_per_collision_if_the_way_in_is_free": {"rev-vdW-DF2": [-12.0, -10.2, -8.9], "r²SCAN+rVV10": [-10.3, -8.8, -7.8], "optB88-vdW": [-12.1, -10.3, -9.0], "RPBE": [-16.7, -14.1, -12.2], "range": [6.4, 5.3, 4.4], "range_without_RPBE": [1.8, 1.5, 1.2]}}}, "in_rev-vdW-DF2": {"apart": {"H2*": "it lies clear of the slab", "H*": "H to 2 Al"}, "along_the_path": {"before": {"eV_against_the_top_on_the_structures_mesh": -1.14, "parting_H1–H2_Å": 0.75, "bonded": "it lies clear of the slab"}, "top": {"eV_against_the_top_on_the_structures_mesh": 0.0, "parting_H1–H2_Å": 1.19, "bonded": "H to 1 Al and 1 Cu; H to 1 Al"}, "after": {"eV_against_the_top_on_the_structures_mesh": -0.39, "parting_H1–H2_Å": 2.38, "bonded": "H to 1 Al and 1 Cu; H to 1 Al"}}, "at_the_top": {"bonds_to_the_slab_Å": {"H1–Cu(s)": [1.8], "H1–Al(s)": [1.89], "H2–Al(s)": [1.7]}, "bader_charge_e": -0.66, "bader_charges_e": {"H1": -0.18, "H2": -0.47}, "work_function_eV": {"the_layer_alone": 4.18, "with_it": 4.25}, "wavenumbers_cm-1": "1149i 448 644 754 1029 1504", "to_the_nearest_spectators_Å": ["H2–H(l) 2.09", "H2–C(l) 2.93", "H2–H(l) 3.69"], "structure_Å": "H1 0.00 0.00 0.34; H2 0.67 -0.61 1.11; Cu(s) -0.82 0.21 -1.25; Al(s) 0.98 -1.48 -0.31; H(l) 2.41 0.15 1.97; C(l) -1.90 -0.99 2.47; H(l) 4.13 -1.23 2.23"}}, "notes": ["Some of the clean face's values are from a cell of another width."], "run_times": ["a search for a fragment's layers with the learned potential PET-MAD (260 atoms): 10,960 s on 16 vCPUs (AMD EPYC).", "anneals by molecular dynamics, and relaxations with a learned potential, and not DFT (160 atoms): 106 s on one shared H100.", "relaxations with a learned potential, and not DFT (160 atoms): 2 s on one shared H100.", "rev-vdW-DF2 relaxation of a slab in our DFT code, 5 runs (160 atoms): 118 to 785 s each on 16 vCPUs (AMD EPYC).", "rev-vdW-DF2 single point on a slab in our DFT code, with a search for lower electronic states, 3 runs (160 to 162 atoms): 48 to 344 s each on 16 vCPUs (AMD EPYC).", "a search for a fragment's poses with the learned potential PET-MAD (112 atoms): 137 s on 16 vCPUs (AMD EPYC).", "a search for a step's saddles with the learned potential PET-MAD, 2 runs (112 to 162 atoms): 1,154 to 1,641 s each on 16 vCPUs (AMD EPYC, Intel Xeon).", "a search for a fragment's poses among spectators with the learned potential PET-MAD (162 atoms): 783 s on 16 vCPUs (Intel Xeon).", "rev-vdW-DF2 search for a saddle and its ends in our DFT code, with the learned potential PET-MAD choosing the steps (162 atoms): 4,268 s on 16 vCPUs (Intel Xeon).", "r²SCAN+rVV10 single point on a slab in our DFT code, with a search for lower electronic states, 2 runs (160 to 162 atoms): 314 to 414 s each on 16 vCPUs (AMD EPYC).", "optB88-vdW single point on a slab in our DFT code, with a search for lower electronic states, 2 runs (160 to 162 atoms): 85 to 156 s each on 16 vCPUs (AMD EPYC).", "RPBE single point on a slab in our DFT code, with a search for lower electronic states, 2 runs (160 to 162 atoms): 88 to 92 s each on 16 vCPUs (AMD EPYC, Intel Xeon).", "rev-vdW-DF2 force constants of an adsorbate by finite differences in our DFT code (162 atoms): 270 s on 16 vCPUs (AMD EPYC)."]}